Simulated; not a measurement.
{"material": "amorphous Zr₅₁Bi₃₀Ti₁₉ oxide", "nominal_atomic_percent": {"Bi": 10.53, "O": 64.91, "Ti": 6.67, "Zr": 17.89}, "how_its_cells_were_made": "The learned potential PET-MAD-S 1.6 cooled 6 melts of about 101 atoms (starting temperature 3600 to 4300 K) at 79 to 94 K/ps, with its pressure corrected to DFT's, to 45% of their starting temperature, and then to 300 K in a few ps. VASP, in r²SCAN+rVV10 without spin, then relaxed each glass's atoms and volume at 0 K. Springs kept the hot anions from pairing. So fast a quench leaves more disorder than a real glass has, and the composition may really crystallise or unmix.", "cell": "Number 6 of 6. One cell's values scatter about the glass's.", "atoms_in_the_cell": {"Bi": 12, "O": 66, "Ti": 6, "Zr": 18}, "structure": {"method": "A learned potential's quench, last relaxed in r²SCAN+rVV10 by our DFT code.", "cubic_cell_side_angstrom": 11.136, "positions_angstrom": {"Bi": [[4.34, 8.71, 4.57], [1.76, 8.49, 9.76], [5.03, 9.45, 8.21], [10.48, 6.27, 0.4], [8.03, 9.61, 6.18], [7.75, 7.57, 2.49], [10.52, 4.81, 8.09], [2.03, 3.72, 0.21], [4.28, 9.33, 0.91], [6.97, 6.0, 6.42], [10.13, 6.89, 5.12], [5.07, 2.13, 0.99]], "O": [[1.53, 8.76, 7.18], [10.7, 9.92, 0.44], [2.01, 1.69, 4.79], [0.83, 2.09, 10.18], [6.56, 4.4, 1.31], [7.95, 0.97, 6.24], [8.19, 9.48, 10.54], [5.92, 10.34, 4.82], [9.96, 2.77, 7.24], [6.8, 0.81, 9.09], [10.79, 0.32, 5.37], [6.74, 4.14, 5.25], [4.9, 4.0, 3.16], [3.13, 10.45, 4.97], [4.59, 4.38, 8.44], [6.8, 0.74, 1.02], [9.17, 0.72, 10.25], [9.05, 5.67, 6.63], [0.52, 6.35, 6.6], [2.54, 10.26, 10.73], [3.3, 10.68, 8.06], [0.92, 3.9, 4.3], [8.84, 4.96, 3.41], [3.87, 7.33, 2.25], [3.24, 2.36, 7.95], [2.91, 2.17, 2.3], [2.26, 7.35, 4.66], [4.15, 5.54, 11.01], [4.04, 7.96, 9.46], [4.17, 7.97, 6.56], [3.93, 1.55, 10.33], [0.2, 5.74, 2.34], [2.8, 6.06, 8.04], [7.63, 6.79, 0.43], [1.44, 7.84, 0.8], [4.53, 0.05, 2.22], [6.17, 3.14, 10.36], [6.91, 2.96, 7.6], [8.99, 5.83, 9.57], [9.45, 10.73, 7.94], [0.6, 0.12, 2.67], [6.28, 6.22, 3.15], [2.74, 5.03, 2.37], [8.87, 3.18, 9.69], [8.49, 10.45, 3.51], [6.91, 1.93, 3.61], [10.07, 8.82, 6.04], [1.21, 3.75, 7.13], [0.09, 8.36, 2.98], [2.5, 9.58, 2.45], [9.48, 1.92, 1.93], [5.62, 10.04, 10.37], [6.33, 9.12, 2.16], [7.79, 7.52, 5.08], [0.74, 5.15, 10.43], [4.39, 2.04, 4.93], [0.59, 10.41, 9.11], [0.47, 3.11, 1.38], [3.42, 4.61, 5.7], [10.03, 8.29, 9.36], [9.94, 2.51, 4.39], [5.24, 1.01, 7.07], [1.31, 0.89, 7.22], [6.36, 6.12, 9.38], [7.35, 8.21, 7.84], [9.38, 4.35, 0.75]], "Ti": [[4.52, 6.04, 9.35], [2.18, 7.21, 6.55], [0.71, 9.49, 1.81], [9.98, 10.06, 9.92], [7.16, 11.01, 10.6], [2.96, 4.27, 7.36]], "Zr": [[3.03, 3.48, 3.96], [8.52, 1.63, 8.14], [2.62, 0.39, 3.21], [10.5, 3.89, 2.91], [2.19, 0.75, 9.34], [8.05, 7.62, 9.63], [3.32, 0.88, 6.34], [5.25, 2.36, 8.73], [6.59, 11.0, 3.07], [6.39, 2.1, 5.72], [1.87, 6.94, 2.69], [0.11, 10.28, 7.0], [10.08, 2.39, 0.04], [4.75, 5.57, 1.89], [7.08, 4.04, 3.27], [0.3, 2.39, 5.83], [7.58, 4.62, 10.66], [9.93, 0.66, 3.51]]}}, "density": {"method": "The volume that VASP's r²SCAN+rVV10 gave after the learned potential's quench.", "known_error": "It was 4% from the measured density (root mean square) in 45 oxide glasses and dense films.", "g_per_cm3": 6.6}, "thermal_conductivity": {"method": "Calculated by the harmonic theory of Allen and Feldman, in r²SCAN+rVV10 without spin, by our plane-wave PAW DFT code. That relaxed the cell's atoms again at its volume, to 0.003 eV/Å, and found its force constants by perturbation theory, at 500 eV and Γ. They were interpolated to 4×4×4 wavevectors, with the long-ranged forces of the Born charges. A mode's diffusivity sums its couplings to the others by the heat flux, and we gave that sum's delta function a Gaussian's standard deviation of 1 meV, which is four spacings of the lower half of the modes. The modes have Bose–Einstein statistics, and the structure is frozen at every temperature. Anharmonicity, the long free paths of sound waves, any electrons' heat and a film's interfaces are left out.", "known_error": "It usually reads low, and it failed its check on films. For about 55 bulk oxide glasses at room temperature, it gave a median 0.8 of the measured value, and 0.65 to 1.1 for eight in ten. About a quarter of those were measured as diffusivities, which we multiplied by our own heat capacities. For 19 oxide and nitride films the median was 0.8 too, but that range was 0.5 to 1.6, and it predicted the changes between one laboratory's films no better than assuming none. In–Zn and In–Ga–Zn oxides read 0.45 to 0.75, and no oxide of Hf or Zr could be checked. Other temperatures are nearly unchecked, and the cold values can be much lower still, as Si₃N₄'s was at 100 K.", "at_300_k_w_per_m_k": 0.836, "along_x_y_and_z_at_300_k_w_per_m_k": [0.854, 0.789, 0.866], "by_temperature_w_per_m_k": {"100 K": 0.393, "150 K": 0.565, "200 K": 0.689, "250 K": 0.776, "300 K": 0.836, "400 K": 0.911, "500 K": 0.951, "600 K": 0.976}}, "dielectric_response": {"method": "Perturbation theory in r²SCAN+rVV10 by our DFT code, on a shifted 2×2×2 mesh, with the ions' part from the harmonic modes at Γ. One soft mode can dominate that part in a cell.", "known_error": "These weren't themselves checked against measurements. In 356 oxide cells both constants were a median 2% above those of a method in VASP, whose static constant erred by about 25% against measured oxides. That one was 1.6 to 1.8 times too high for five of nine films with much La or Zr, and only 0.4 to 0.6 of the four highest measured constants, those of Nb₂O₅, SrTa₂O₆, LaLuO₃ and a bismuth borate.", "electronic_dielectric_constant": 5.19, "static_dielectric_constant": 28.1, "mean_born_charges_e": {"Bi": 4.33, "O": -2.68, "Ti": 4.9, "Zr": 5.31}}, "run_times": ["r²SCAN+rVV10 relaxation, perturbation theory with a field and Allen–Feldman sums in our DFT code (102 atoms): 651 s on 16 vCPUs (AMD EPYC)."]}